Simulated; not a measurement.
{"material": "amorphous SiO₂/largely crystalline HfO₂ with an oxide layer of 75% Ce and 25% V", "family": "dipole layers between amorphous silica and largely crystalline hafnia", "design": {"dopant": "V", "codopant": "Ce", "share": 75}, "added_cations_1e14_per_cm2": {"Ce": 5.44, "V": 1.81}, "method": "Learned potentials made this structure. NEP89 quenched the two films, and PET-MAD relaxed them, and then, with every mass set to 25 u, melted the middle of the stack at 5000 K, held it at 3200 K for 4.5 ps, cooled it to 1400 K in 9 ps and then to 100 K, and relaxed it. r²SCAN at 500 eV (PAW, Γ point, dipole correction) then relaxed it for up to 12 steps, towards 0.12 eV/Å. Atoms tagged 0 stayed where the potentials put them, and those tagged 2 moved as one body. The undoped stacks' and crystalline oxides' values were calculated beforehand in the DFT code, with the same PAW files. A threshold shift is the vacuum step of a blank, which is the same stack with a layer of HfO₂, less this stack's.", "check_against_measurements": "This method missed its check: for six elements, differences between mean shifts were 0.32 V off, where 0.25 was allowed and predicting no change gives 0.44. That supports a large change's direction, and not its size. The other quantities are unchecked. No measured shift was compared for Ce. No measured shift was compared for V.", "limits": "There is no silicon channel, gate metal or fixed charge, and the layer was put at the interface by hand. The potentials have no explicit long-range electrostatics. PET-MAD's energies favour large dipoles more than r²SCAN's do, so it probably exaggerates differences between layers. The slab's free faces can set its gap. The melt's height is fixed by an assumed volume for each oxide, which the added thickness mostly repeats.", "note": "This is one small glass. Its step scatters from glass to glass by 0.6 to 1.2 V, depending on the layer, so only the mean of many is a prediction. A state's shares are as the DFT code divides it among the atoms, and another division would give other shares.", "zero_of_the_shifts": "The blank only adds HfO₂ to HfO₂, which should shift nothing, yet its vacuum step lies 0.26 ± 0.05 V from that of the stack with no layer, for an unknown cause. So the zero of these shifts is unsure by about that much, and those from the blank were mostly more negative than the measured ones.", "threshold_shift_of_all_cells_V": {"mean": -0.461, "standard_error": 0.061, "cells": 122, "mean_from_the_stack_with_no_layer": -0.198}, "left_out_of_the_mean_because": "the gap was under 0.2 eV", "r2SCAN": {"vacuum_step_hafnia_less_silica_eV": 0.588, "slab_gap_eV": 0.027, "highest_filled_state_shares": {"O": 0.93, "Si": 0.0, "Hf": 0.05, "Ce": 0.02, "V": 0.0}, "lowest_empty_state_shares": {"O": 0.03, "Si": 0.0, "Hf": 0.0, "Ce": 0.97, "V": 0.0}, "threshold_shift_V": -2.137, "largest_force_left_eV_per_angstrom": 0.08, "dopants": {"Ce": {"effective_coordination_number": 5.27, "oxygen_bond_angstrom": 2.251, "share_of_its_oxygens_on_Si": 0.47, "share_of_its_oxygens_on_Hf": 0.4}, "V": {"effective_coordination_number": 4.31, "oxygen_bond_angstrom": 1.753, "share_of_its_oxygens_on_Si": 0.11, "share_of_its_oxygens_on_Hf": 0.44}}, "Si_O_Si_bridges": 41, "oxygens_on_one_Si": 14, "O_O_bonds": 0}, "structure_from_the_learned_potentials": {"cell_angstrom": [10.5, 10.5, 30.0], "elements": "O O Si O O O O O O O Si O O O Si Si O O Si Si O O Si Si O O Si O Si Si O Si Si Si Si Si O Si Si O Si O Si O O O O O Si O O O O O O Si O O O O O O O Si O O Si O O O O O Hf O O Hf O O O O O Hf Hf Hf O Hf O O O O Hf O O O Hf O O Hf Hf O O O O O O O Hf O O O Hf Hf Hf O O O O O O O O Hf O O O Hf Hf Hf O Hf O Hf O O Hf O O O O Hf Hf Hf O O O O Ce O Ce Ce O Ce O V O O O Ce O O O Ce O O O V O O O", "tags": "0101110100101101000010010111110001110000000001010000111101111101111110002112122122111122222122111122112112122111211221212211211212222112112212211111111111111111111111111", "positions_angstrom": [[8.918, 8.432, 8.549], [9.234, 2.47, 13.776], [9.775, 1.052, 7.316], [8.218, 6.758, 10.236], [9.104, 9.263, 11.077], [5.056, 0.798, 11.058], [4.837, 8.443, 8.147], [7.186, 7.07, 12.793], [6.283, 1.078, 8.763], [0.777, 1.049, 6.728], [0.108, 2.256, 12.994], [5.702, 6.305, 5.719], [8.317, 4.829, 11.846], [4.337, 6.821, 10.046], [7.134, 6.383, 6.591], [8.705, 0.192, 11.958], [3.78, 4.45, 5.464], [2.109, 9.531, 5.604], [1.842, 8.138, 6.445], [5.511, 2.351, 8.118], [1.486, 2.765, 20.846], [2.535, 3.349, 7.418], [4.111, 5.93, 6.115], [6.862, 8.972, 16.723], [6.579, 3.515, 7.895], [3.464, 9.796, 9.963], [8.873, 5.229, 10.35], [2.327, 5.814, 11.71], [0.4, 7.14, 14.256], [8.186, 8.36, 9.999], [4.159, 5.885, 7.739], [8.142, 3.76, 7.617], [2.794, 3.078, 8.987], [8.379, 6.703, 15.774], [1.263, 4.723, 11.135], [8.35, 5.971, 13.043], [8.94, 2.442, 7.016], [2.239, 0.499, 6.302], [9.228, 8.556, 6.959], [8.087, 7.658, 6.189], [5.133, 6.892, 8.582], [8.111, 5.044, 6.592], [3.501, 2.99, 6.153], [4.367, 2.756, 9.186], [4.866, 2.257, 6.643], [9.812, 7.505, 15.532], [2.849, 6.98, 5.796], [3.855, 7.957, 12.327], [3.508, 9.333, 8.477], [3.264, 0.193, 7.583], [6.653, 6.576, 8.134], [2.259, 8.384, 8.014], [6.771, 9.231, 10.046], [9.892, 6.546, 13.103], [6.858, 10.308, 15.842], [3.448, 0.696, 10.817], [0.204, 7.961, 6.502], [8.144, 5.518, 14.636], [7.649, 0.981, 11.017], [5.193, 5.403, 17.142], [5.377, 8.597, 17.312], [8.12, 10.414, 13.387], [8.663, 4.085, 9.128], [6.409, 0.361, 10.217], [2.427, 1.638, 9.849], [1.491, 6.129, 14.871], [3.057, 7.194, 11.138], [2.077, 4.189, 9.827], [10.466, 5.427, 10.471], [9.102, 10.183, 6.707], [2.8, 1.732, 5.371], [9.939, 0.973, 8.936], [10.315, 8.048, 24.202], [3.529, 9.916, 18.581], [1.57, 10.443, 20.986], [6.815, 2.801, 24.205], [10.31, 10.331, 18.745], [1.568, 4.094, 24.577], [3.315, 1.325, 22.815], [10.382, 5.352, 19.161], [10.313, 9.3, 22.619], [3.315, 2.799, 24.203], [3.192, 3.61, 20.425], [10.288, 9.205, 17.113], [10.208, 2.661, 18.773], [6.759, 3.726, 20.543], [8.565, 1.655, 24.629], [3.315, 6.576, 22.817], [6.816, 6.575, 22.817], [8.563, 9.344, 24.577], [8.565, 5.463, 23.104], [9.636, 0.182, 15.973], [10.316, 6.578, 22.813], [1.564, 1.653, 24.627], [5.054, 6.194, 19.106], [5.069, 5.139, 20.842], [8.362, 2.531, 16.69], [10.398, 9.234, 20.453], [3.315, 8.049, 24.204], [5.065, 1.653, 24.628], [2.888, 7.375, 17.398], [3.714, 3.36, 15.494], [10.314, 1.327, 22.816], [2.431, 0.282, 11.965], [8.384, 5.925, 17.162], [5.066, 6.903, 24.629], [8.615, 6.448, 19.28], [6.814, 9.299, 22.62], [10.314, 4.05, 22.622], [8.497, 2.707, 20.632], [7.006, 9.242, 20.475], [8.196, 1.186, 15.063], [6.816, 8.048, 24.204], [6.976, 5.061, 18.999], [3.686, 7.439, 19.865], [5.061, 4.094, 24.577], [8.562, 4.095, 24.579], [1.468, 7.967, 20.756], [6.815, 1.326, 22.817], [4.635, 6.185, 14.499], [8.567, 6.903, 24.629], [5.065, 0.213, 23.104], [1.637, 5.263, 21.006], [8.245, 8.69, 17.548], [3.315, 4.049, 22.619], [10.347, 3.774, 20.487], [1.652, 6.471, 19.411], [1.564, 0.214, 23.102], [8.757, 8.009, 20.545], [5.065, 5.464, 23.105], [5.064, 9.343, 24.577], [8.564, 0.214, 23.104], [6.815, 4.048, 22.621], [8.524, 5.27, 20.977], [3.142, 9.247, 20.545], [1.563, 9.344, 24.575], [6.519, 2.622, 18.656], [8.643, 10.476, 20.946], [3.315, 9.298, 22.62], [10.315, 2.799, 24.205], [4.96, 1.225, 19.102], [1.564, 5.464, 23.105], [1.564, 6.903, 24.629], [5.011, 10.218, 20.855], [4.745, 1.258, 16.931], [1.201, 1.62, 13.986], [6.952, 4.012, 16.914], [10.169, 0.97, 11.896], [8.69, 1.416, 18.792], [3.296, 5.409, 15.965], [4.137, 0.901, 14.243], [0.784, 10.013, 10.233], [6.524, 7.502, 19.59], [4.739, 1.959, 15.418], [5.106, 2.52, 20.771], [1.764, 8.105, 10.639], [3.866, 8.954, 15.301], [2.178, 10.276, 14.282], [6.804, 0.027, 18.965], [3.104, 5.075, 18.824], [7.095, 7.709, 15.577], [5.418, 7.88, 13.786], [1.795, 9.593, 16.538], [6.363, 2.494, 15.058], [0.777, 3.506, 12.122], [3.487, 8.918, 17.057], [3.364, 2.292, 18.962], [0.964, 8.576, 13.79], [0.1, 7.771, 18.615]]}, "structure_after_r2SCAN": {"cell_angstrom": [10.5, 10.5, 30.0], "elements": "O O Si O O O O O O O Si O O O Si Si O O Si Si O O Si Si O O Si O Si Si O Si Si Si Si Si O Si Si O Si O Si O O O O O Si O O O O O O Si O O O O O O O Si O O Si O O O O O Hf O O Hf O O O O O Hf Hf Hf O Hf O O O O Hf O O O Hf O O Hf Hf O O O O O O O Hf O O O Hf Hf Hf O O O O O O O O Hf O O O Hf Hf Hf O Hf O Hf O O Hf O O O O Hf Hf Hf O O O O Ce O Ce Ce O Ce O V O O O Ce O O O Ce O O O V O O O", "tags": "0101110100101101000010010111110001110000000001010000111101111101111110002112122122111122222122111122112112122111211221212211211212222112112212211111111111111111111111111", "positions_angstrom": [[8.918, 8.432, 8.549], [9.232, 2.508, 13.676], [9.775, 1.052, 7.316], [8.224, 6.771, 10.214], [9.123, 9.284, 11.054], [5.064, 0.805, 11.056], [4.837, 8.443, 8.147], [7.204, 7.123, 12.73], [6.283, 1.078, 8.763], [0.777, 1.049, 6.728], [0.124, 2.295, 12.937], [5.702, 6.305, 5.719], [8.333, 4.852, 11.819], [4.356, 6.81, 10.048], [7.134, 6.383, 6.591], [8.719, 0.208, 11.94], [3.78, 4.45, 5.464], [2.109, 9.531, 5.604], [1.842, 8.138, 6.445], [5.511, 2.351, 8.118], [1.547, 2.83, 20.736], [2.535, 3.349, 7.418], [4.111, 5.93, 6.115], [6.918, 9.032, 16.679], [6.579, 3.515, 7.895], [3.467, 9.808, 9.955], [8.881, 5.245, 10.326], [2.335, 5.82, 11.687], [0.426, 7.208, 14.161], [8.19, 8.372, 9.998], [4.159, 5.885, 7.739], [8.142, 3.76, 7.617], [2.794, 3.078, 8.987], [8.421, 6.768, 15.696], [1.259, 4.757, 11.085], [8.367, 6.028, 12.98], [8.94, 2.442, 7.016], [2.239, 0.499, 6.302], [9.228, 8.556, 6.959], [8.087, 7.658, 6.189], [5.133, 6.892, 8.582], [8.111, 5.044, 6.592], [3.501, 2.99, 6.153], [4.367, 2.756, 9.186], [4.866, 2.257, 6.643], [9.843, 7.573, 15.429], [2.849, 6.98, 5.796], [3.864, 7.982, 12.301], [3.508, 9.333, 8.477], [3.264, 0.193, 7.583], [6.653, 6.576, 8.134], [2.259, 8.384, 8.014], [6.778, 9.244, 10.051], [9.917, 6.59, 13.015], [6.928, 10.38, 15.825], [3.462, 0.706, 10.81], [0.204, 7.961, 6.502], [8.171, 5.578, 14.566], [7.668, 1.002, 10.998], [5.218, 5.492, 17.045], [5.411, 8.607, 17.177], [8.142, 10.414, 13.362], [8.663, 4.085, 9.128], [6.421, 0.372, 10.218], [2.428, 1.646, 9.85], [1.514, 6.206, 14.796], [3.082, 7.191, 11.135], [2.083, 4.214, 9.791], [10.476, 5.468, 10.406], [9.102, 10.183, 6.707], [2.8, 1.732, 5.371], [9.939, 0.973, 8.936], [10.361, 8.116, 24.081], [3.584, 9.962, 18.454], [1.623, 10.512, 20.84], [6.861, 2.868, 24.083], [10.328, 10.397, 18.628], [1.614, 4.161, 24.455], [3.361, 1.392, 22.694], [10.419, 5.448, 19.047], [10.359, 9.367, 22.497], [3.361, 2.866, 24.081], [3.262, 3.686, 20.3], [10.347, 9.258, 17.03], [10.296, 2.74, 18.683], [6.796, 3.789, 20.436], [8.611, 1.722, 24.507], [3.361, 6.643, 22.695], [6.862, 6.642, 22.695], [8.609, 9.411, 24.455], [8.611, 5.53, 22.982], [9.704, 0.242, 15.873], [10.362, 6.645, 22.691], [1.61, 1.72, 24.505], [5.101, 6.28, 19.002], [5.093, 5.196, 20.708], [8.4, 2.61, 16.59], [10.442, 9.306, 20.352], [3.361, 8.117, 24.082], [5.111, 1.72, 24.507], [2.932, 7.43, 17.291], [3.818, 3.424, 15.45], [10.36, 1.394, 22.695], [2.415, 0.278, 11.927], [8.434, 5.962, 17.062], [5.112, 6.97, 24.507], [8.634, 6.513, 19.172], [6.86, 9.366, 22.499], [10.36, 4.118, 22.501], [8.53, 2.778, 20.498], [7.052, 9.315, 20.36], [8.239, 1.239, 15.013], [6.862, 8.115, 24.082], [7.003, 5.124, 18.876], [3.728, 7.507, 19.759], [5.107, 4.161, 24.456], [8.608, 4.162, 24.457], [1.514, 8.025, 20.678], [6.861, 1.393, 22.695], [4.61, 6.182, 14.485], [8.613, 6.97, 24.507], [5.111, 0.28, 22.982], [1.687, 5.3, 20.869], [8.308, 8.696, 17.47], [3.361, 4.117, 22.497], [10.376, 3.857, 20.358], [1.694, 6.56, 19.312], [1.61, 0.281, 22.98], [8.806, 8.08, 20.4], [5.111, 5.531, 22.983], [5.11, 9.411, 24.455], [8.61, 0.282, 22.982], [6.861, 4.116, 22.499], [8.559, 5.33, 20.846], [3.189, 9.303, 20.458], [1.609, 9.411, 24.453], [6.537, 2.689, 18.528], [8.681, 10.546, 20.805], [3.361, 9.365, 22.498], [10.361, 2.866, 24.083], [5.018, 1.29, 19.0], [1.61, 5.531, 22.983], [1.61, 6.97, 24.507], [5.054, 10.294, 20.724], [4.766, 1.261, 16.79], [1.241, 1.721, 13.926], [6.951, 4.075, 16.812], [10.198, 0.964, 11.871], [8.74, 1.488, 18.679], [3.264, 5.426, 15.98], [4.126, 0.993, 14.093], [0.806, 10.019, 10.294], [6.563, 7.573, 19.475], [4.784, 1.996, 15.294], [5.147, 2.573, 20.658], [1.792, 8.096, 10.604], [3.905, 9.054, 15.181], [2.198, 10.339, 14.279], [6.82, 0.046, 18.802], [3.138, 5.154, 18.667], [7.144, 7.779, 15.498], [5.415, 7.877, 13.8], [1.846, 9.642, 16.44], [6.409, 2.519, 14.949], [0.755, 3.535, 12.04], [3.551, 8.976, 16.974], [3.409, 2.364, 18.83], [0.986, 8.634, 13.66], [0.207, 7.855, 18.495]]}, "run_times": ["melt and quench of 2 cells with the learned potential PET-MAD, 64 runs (169 atoms): 2,076 to 7,426 s each on 4 vCPUs (AMD EPYC, Intel Xeon).", "r²SCAN relaxation, 126 runs (169 atoms): 527 to 4,284 s each on 16 vCPUs (AMD EPYC, Intel Xeon).", "HSE06 single point, 4 runs (169 atoms): 1,064 to 1,341 s each on 16 vCPUs (AMD EPYC, Intel Xeon).", "r²SCAN relaxation, with no result as it passed its time limit: 21,604 s on 16 vCPUs (Intel Xeon)."]}